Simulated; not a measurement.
{"formula": "Nb2O5", "space_group": "C2/m", "property": "electronic permittivity and Born charges", "method": {"name": "HSE06 perturbation theory, with the ions held, on the structure from r²SCAN", "program": "dft", "known_error": "In our tests of HSE06 on 19 crystals without moments, the electronic permittivity was typically 2% from the measured one, and at worst 35% too low."}, "notes": ["Those differ slightly, which adds to the error of any difference between the runs, and can by itself fail a check.", "The indices and the reflectance, at normal incidence, hold well below the gap and above the vibrations, and the polarisability is by Clausius and Mossotti's relation. A single permittivity is a mean over directions, and the single index and the reflectance follow from the mean electronic permittivity. The principal indices are listed lowest first, and the birefringence is their spread.", "Tensors have x along a and y in the plane of a and b, and a Born tensor is that of the atom at its site's listed position, with a row for each direction of the field. An element's sites are numbered in the structure's order.", "The remaining notes are on the crystal's structure and ground state.", "The gap in r²SCAN is typically 20 to 30% too narrow, by our tests."], "caution": "Some of these results are doubtful; see the notes after them.", "structure": {"cell": {"a": 28.752, "b": 3.8, "c": 17.712, "beta": 125.08}, "sites": [["Nb", "4i", 0.0203, 0, 0.3707], ["Nb", "4i", 0.0613, 0, 0.1015], ["Nb", "4i", 0.0751, 0, 0.9024], ["Nb", "4i", 0.1122, 0, 0.6332], ["Nb", "4i", 0.1548, 0, 0.3714], ["Nb", "4i", 0.2079, 0, 0.9021], ["Nb", "4i", 0.2476, 0, 0.6325], ["Nb", "4i", 0.3417, 0, 0.8994], ["O", "4i", 0.015, 0, 0.9403], ["O", "4i", 0.0246, 0, 0.7828], ["O", "4i", 0.0522, 0, 0.6481], ["O", "4i", 0.0652, 0, 0.5004], ["O", "4i", 0.0919, 0, 0.3687], ["O", "4i", 0.102, 0, 0.2238], ["O", "4i", 0.1298, 0, 0.0742], ["O", "4i", 0.1447, 0, 0.9132], ["O", "4i", 0.1689, 0, 0.7802], ["O", "4i", 0.1875, 0, 0.6371], ["O", "4i", 0.2082, 0, 0.5012], ["O", "4i", 0.23, 0, 0.3581], ["O", "4i", 0.2734, 0, 0.0615], ["O", "4i", 0.2855, 0, 0.9148], ["O", "4i", 0.3041, 0, 0.7764], ["O", "4i", 0.3311, 0, 0.6404], ["O", "4i", 0.3764, 0, 0.3557], ["O", "4i", 0.4114, 0, 0.0551], ["O", "4i", 0.4255, 0, 0.9113], ["O", "4i", 0.4808, 0, 0.6472]], "relaxed_in": "r²SCAN", "starting_structure": "a calculated one from the Materials Project"}, "values": {"electronic_permittivity": 4.51, "refractive_index": 2.12, "principal_refractive_indices": [2.085, 2.107, 2.181], "birefringence": 0.095, "reflectance_below_the_gap": 0.13, "electronic_polarisability_Å3_per_formula_unit": 12.7, "electronic_permittivity_tensor": [[4.43, 0, 0.03], [0, 4.76, 0], [0.03, 0, 4.36]], "born_charges_e": [{"site": "Nb1", "mean": 8.42, "tensor": [[8.17, 0, 0.69], [0, 9.94, 0], [-0.06, 0, 7.15]]}, {"site": "Nb2", "mean": 6.14, "tensor": [[5.51, 0, 0.88], [0, 6.84, 0], [0.97, 0, 6.07]]}, {"site": "Nb3", "mean": 6.28, "tensor": [[7.11, 0, 0.06], [0, 6.49, 0], [0.21, 0, 5.23]]}, {"site": "Nb4", "mean": 8.56, "tensor": [[7.86, 0, -0.32], [0, 10.16, 0], [0.11, 0, 7.68]]}, {"site": "Nb5", "mean": 7.16, "tensor": [[6.64, 0, 0.14], [0, 7.06, 0], [0.67, 0, 7.77]]}, {"site": "Nb6", "mean": 7.03, "tensor": [[7.78, 0, 0.07], [0, 7.06, 0], [-0.45, 0, 6.24]]}, {"site": "Nb7", "mean": 7.04, "tensor": [[6.27, 0, -0.24], [0, 6.92, 0], [-0.42, 0, 7.92]]}, {"site": "Nb8", "mean": 5.83, "tensor": [[5.93, 0, -0.64], [0, 5.46, 0], [-0.57, 0, 6.11]]}, {"site": "O1", "mean": -2.71, "tensor": [[-4.73, 0, -0.48], [0, -1.11, 0], [-0.92, 0, -2.28]]}, {"site": "O2", "mean": -2.15, "tensor": [[-1.04, 0, -0.5], [0, -0.84, 0], [-0.14, 0, -4.56]]}, {"site": "O3", "mean": -2.98, "tensor": [[-6.53, 0, -0.09], [0, -1.22, 0], [-0.25, 0, -1.2]]}, {"site": "O4", "mean": -2.83, "tensor": [[-1.12, 0, -0.01], [0, -1.13, 0], [0.03, 0, -6.23]]}, {"site": "O5", "mean": -2.74, "tensor": [[-6.08, 0, -0.1], [0, -0.99, 0], [-0.21, 0, -1.16]]}, {"site": "O6", "mean": -2.46, "tensor": [[-0.83, 0, -0.02], [0, -1.11, 0], [-0.04, 0, -5.45]]}, {"site": "O7", "mean": -2.73, "tensor": [[-2.22, 0, 0.01], [0, -4.22, 0], [-0.07, 0, -1.75]]}, {"site": "O8", "mean": -2.83, "tensor": [[-6.37, 0, 0.01], [0, -1.23, 0], [0.18, 0, -0.88]]}, {"site": "O9", "mean": -2.51, "tensor": [[-1.14, 0, -0.01], [0, -0.94, 0], [0.16, 0, -5.46]]}, {"site": "O10", "mean": -2.56, "tensor": [[-5.57, 0, 0.1], [0, -0.96, 0], [0.2, 0, -1.14]]}, {"site": "O11", "mean": -2.88, "tensor": [[-1.0, 0, -0.08], [0, -1.18, 0], [-0.02, 0, -6.46]]}, {"site": "O12", "mean": -3.06, "tensor": [[-2.35, 0, -0.02], [0, -5.41, 0], [-0.02, 0, -1.42]]}, {"site": "O13", "mean": -3.09, "tensor": [[-1.46, 0, -0.27], [0, -5.53, 0], [-0.19, 0, -2.27]]}, {"site": "O14", "mean": -2.46, "tensor": [[-5.37, 0, 0.21], [0, -1.02, 0], [0.63, 0, -0.98]]}, {"site": "O15", "mean": -2.55, "tensor": [[-0.92, 0, 0.38], [0, -1.06, 0], [0.16, 0, -5.66]]}, {"site": "O16", "mean": -3.08, "tensor": [[-2.29, 0, 0.12], [0, -5.55, 0], [0.07, 0, -1.39]]}, {"site": "O17", "mean": -3.55, "tensor": [[-1.29, 0, -0.04], [0, -8.08, 0], [-0.07, 0, -1.29]]}, {"site": "O18", "mean": -2.9, "tensor": [[-1.33, 0, 0.16], [0, -5.06, 0], [-0.1, 0, -2.31]]}, {"site": "O19", "mean": -2.9, "tensor": [[-2.31, 0, 0.02], [0, -5.37, 0], [0.04, 0, -1.02]]}, {"site": "O20", "mean": -3.5, "tensor": [[-1.34, 0, -0.04], [0, -7.91, 0], [0.1, 0, -1.25]]}]}, "measured": ["Measured on Nb2O5 (B, C2/c): refractive index 2.64 (at 632.8 nm)."], "ground_state": {"method": "r²SCAN", "program": "dft", "energy_above_hull_meV_per_atom": 0, "magnetic_order": "none"}, "notes_on_the_results": {"notes": ["The field's k-mesh was a little too coarse. So HSE06's response is corrected by two thirds of the change that r²SCAN shows from that mesh to a converged one, since HSE06's electronic permittivity changed by about that share in our tests. Uncorrected, the mean electronic permittivity is 4.46.", "The structure's stability wasn't tested in HSE06. In r²SCAN a vibration at Γ is imaginary, at 83i cm⁻¹."]}, "run_times": {"this_property": ["HSE06 single point (56 atoms, 5 k-points): 38 s on 16 vCPUs (AMD EPYC).", "HSE06 DFPT permittivity and Born charges with their ground state (56 atoms, 5 k-points): 23 min on 32 vCPUs (Intel Xeon).", "r²SCAN DFPT permittivity and Born charges with their ground state (56 atoms, 5 k-points): 3.0 min on 16 vCPUs (AMD EPYC).", "r²SCAN DFPT permittivity and Born charges with their ground state (56 atoms, 40 k-points, further k-points of its own for the field's response): 1.8 min on 16 vCPUs (AMD EPYC).", "Together these used 14 vCPU-hours."]}}